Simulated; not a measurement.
{"molecule": "TaCl4(O2CH)", "what": "How tetrachloro(formato)tantalum ionises, takes up an electron and breaks into ions, in the gas", "formula": "CHCl4O2Ta", "ligands": {"O2CH": "formato"}, "about": "Each species is calculated as one molecule in vacuum, in its lowest form found. Molecules are chosen to fill series, and some have never been made.", "series": ["The ions of TaCl4X, in the gas", "Ions by the loss of Cl from TaCl4X, in the gas", "Ions by the loss of X from TaCl4X, in the gas"], "method": {"program": "PySCF 2.15.1, with density fitting. Our own code converges most of its orbitals, by direct minimisation, moves the atoms, and does some of its sums in a faster order.", "structures": "Relaxed in ωB97X-D3(BJ) and def2-TZVP (def2-SVP on C and H past 12 atoms), with core potentials beyond Kr, and with diffuse s and p functions for an anion. Differences of its forces gave the harmonic vibrations. Hirshfeld's charges and spins rest on spherical, spin-restricted Hartree–Fock atoms in their ground configurations, with fractional fillings.", "search": "A neutral's shapes, conformers and spins were searched with the learned potential OrbMol-v2, and then with DFT. Each ion was relaxed in its likely spins, first in def2-SVP, from the neutral's structure, from forms that the potential proposed and, with up to 8 atoms, from stretched and bent ones. It's the lowest form that any start reached, even if its bonds changed. Other isomers weren't searched for, and may lie lower. For TaCl4(O2CH)⁺, a low form with other bonds that the search had passed over was then tried in ωB97M-V. Whatever its spin, such a further form is given only if, with the shared terms, it's over 0.05 eV below the first in ωB97M-V, and below it in another functional too.", "energies": "Differences of single points on those structures, with all electrons and scalar relativity (X2C), in x2c-TZVPPall with diffuse s, p and d functions (on H, x2c-TZVPall with a diffuse s). Each electronic state is the lowest found in ωB97X-D3(BJ), and the other methods start from it. Open shells are unrestricted, and so is a singlet where that was found to lower it. The main method is ωB97M-V, whose VV10 term is added after convergence, and B2GP-PLYP is a double hybrid. Each species has the spin that is lowest in ωB97M-V, unless all three other functionals put another lower. PBE0, and r²SCAN more so, tend to spread a hole or an extra electron too widely, which makes such ions too stable. An anion counts only if it holds its electron, in ωB97M-V and at its own structure, since the energy of one that doesn't depends on the basis.", "shared_terms": "Every method's value includes the same spin–orbit shift, from two-component X2C with Boettger's screening, in a split-valence basis, with 30% exact and 70% non-collinear Slater exchange, whose spin part is scaled where a transition metal's spin would otherwise change. In tests that scaling itself lowered a state by up to 0.14 eV (2% of an ionisation energy), and which states had it isn't recorded. The shift can also miss much of a degenerate level's lowering, which matters most in small radicals of heavy metals. Adiabatic values and thresholds are for 0 K, with the same unscaled zero-point energies. Vertical ones have none. An affinity is positive where the anion lies below the neutral.", "neutrals_whose_search_was_refined_in_PBE0-D3(BJ)_in_dft": ["TaCl4(O2CH)", "TaCl4", "O2CH"]}, "checks_against_measurements": ["On 24 measured vertical ionisation energies of transition metals' compounds (d⁰ and d¹⁰ halides and oxides, metallocenes and two carbonyls), ωB97M-V is off by a mean of 0.22 eV (2.3%), which passes the limit of 5% that was set beforehand, as do its trends. It had no case like this one, so this counts as unchecked.", "On 23 measured adiabatic ionisation energies of transition metals' compounds (small oxides, carbonyls, Cp compounds and three monofluorides), ωB97M-V is off by a mean of 0.22 eV (2.9%), which passes the limit of 5% that was set beforehand, as do its trends. It had no case like this one, so this counts as unchecked.", "On 36 measured adiabatic electron affinities of transition metals' compounds (mostly oxides and carbonyls, with only two halides), ωB97M-V is off by a mean of 0.20 eV (9.8%), which passes the limit of 12% that was set beforehand, as do its trends. It had no case like this one, so this counts as unchecked.", "On 14 measured vertical detachment energies (two thirds of them of metal halides' closed-shell anions), ωB97M-V is off by a mean of 0.13 eV (2.7%), but that is too few to judge. It gave no value for 1 more. Its mean signed error is -2.0%, and its largest is 0.22 eV. Its differences between related molecules are 17% off, and 5 of the 5 that are clearly not zero have the right sign. The other methods' mean errors are PBE0-D3(BJ) 11.1% on 14, r²SCAN-D4 15.0% on 14, B2GP-PLYP-D3(BJ) 5.4% on 14, CCSD(T) 1.2% on 14.", "On 16 measured thresholds of dissociative ionisation (of halomethanes, three hydrides and three carbonyls), ωB97M-V is off by a mean of 0.25 eV (2.1%), which passes the limit of 3% that was set beforehand, as do its trends. It had no case like this one, so this counts as unchecked.", "Vertical affinities and the other thresholds have no check of their own."], "check_of_the_search": "120 of these molecules, of up to 25 atoms, were drawn at random and calculated again from other starts, with twice the search. Of 63 main-group ones, 59 kept their ionisation energies and adiabatic affinity within 0.05 eV (about 0.5% of an ionisation energy), and in 1 a value changed by over 0.2 eV or only one search found the ion. Of 57 with a transition metal, 54 kept their ionisation energies and adiabatic affinity within 0.05 eV (about 0.5% of an ionisation energy), and in none a value changed by over 0.2 eV or only one search found the ion.", "check_in_a_second_code": "Psi4 1.11 repeated ωB97M-V's single points for 56 small molecules drawn at random, from its own first guess and with no search for the electronic state. Of 99 adiabatic ionisation energies and affinities, 88 agree within 0.02 eV (about 0.2% of an ionisation energy, or 1% of an affinity), and 9 differ by over 0.1 eV. In 8 of those Psi4's total energies are the higher, as they would be if it stopped in a higher state. The median difference is 0.3 meV. ", "doubts": ["Some of these results are doubtful; see the notes after them."], "ionisation": {"vertical_ionisation_energy": {"eV": {"ωB97M-V": 11.33, "PBE0-D3(BJ)": 10.84, "r²SCAN-D4": 10.51, "B2GP-PLYP-D3(BJ)": 11.28}, "agreement": "They agree on its sign, and span 0.82 eV (7% of ωB97M-V's).", "of_which_eV": {"spin–orbit": 0.0}}, "adiabatic_ionisation_energy": {"eV": {"ωB97M-V": 10.25, "PBE0-D3(BJ)": 10.08, "r²SCAN-D4": 10.06, "B2GP-PLYP-D3(BJ)": 10.23}, "agreement": "They agree on its sign, and span 0.19 eV (2% of ωB97M-V's).", "of_which_eV": {"zero-point": -0.01, "spin–orbit": -0.02}}, "the_ion's_relaxation_from_the_neutral's_structure_in_ωB97M-V_eV": -1.07, "the_orbital_that_is_emptied_in_ωB97M-V": {"percent_on": {"Cl 3p": 92, "O 2p": 7}, "rms_radius_Å": 2.2, "without_that_electron_it_is_a": "doublet"}}, "attachment": {"vertical_electron_affinity": {"eV": {"ωB97M-V": 2.33, "PBE0-D3(BJ)": 2.18, "r²SCAN-D4": 2.06, "B2GP-PLYP-D3(BJ)": 2.09}, "agreement": "They agree on its sign, and span 0.27 eV (12% of ωB97M-V's).", "of_which_eV": {"spin–orbit": 0.07}}, "adiabatic_electron_affinity": {"eV": {"ωB97M-V": 2.63, "PBE0-D3(BJ)": 2.43, "r²SCAN-D4": 2.31, "B2GP-PLYP-D3(BJ)": 2.37}, "agreement": "They agree on its sign, and span 0.32 eV (12% of ωB97M-V's).", "of_which_eV": {"zero-point": 0.03, "spin–orbit": 0.05}}, "anion's_vertical_detachment_energy": {"eV": {"ωB97M-V": 2.93, "PBE0-D3(BJ)": 2.73, "r²SCAN-D4": 2.56, "B2GP-PLYP-D3(BJ)": 2.64}, "agreement": "They agree on its sign, and span 0.37 eV (13% of ωB97M-V's).", "of_which_eV": {"spin–orbit": 0.06}}, "the_ion's_relaxation_from_the_neutral's_structure_in_ωB97M-V_eV": -0.29, "the_extra_electron's_orbital_in_the_relaxed_anion_in_ωB97M-V": {"percent_on": {"Ta 5d": 69, "Cl 3p": 20, "C 2p": 5, "beyond the free atoms' filled and partly filled shells": 6}, "rms_radius_Å": 1.7, "without_that_electron_it_is_a": "singlet"}}, "breaking": {"a_threshold_is": "The least energy that an electron has to bring, for two parts at rest in their lowest forms. An ion can appear later than that, since no barrier or rate of breaking is calculated, and attachment happens only at the molecule's resonances, which aren't calculated either. A negative threshold means that the step gives out energy. To break a bond into neutrals or an ion pair, an electron usually has to excite the molecule first, which can take several eV more than the energy given. Only the breaks that are listed were calculated, and another, such as one within a ligand or the loss of H2 or HX, may need less.", "breaks": [{"parts": [{"species": "TaCl3(O2CH)", "name": "trichloro(formato)tantalum", "spins": {"TaCl3(O2CH)": "doublet", "TaCl3(O2CH)⁺": "singlet", "TaCl3(O2CH)⁻": "triplet"}, "in_ωB97M-V_eV": {"adiabatic ionisation energy": 7.13, "adiabatic electron affinity": 1.74}}, {"species": "Cl", "name": "chlorine atom", "spins": {"Cl": "doublet", "Cl⁺": "triplet", "Cl⁻": "singlet"}, "in_ωB97M-V_eV": {"adiabatic ionisation energy": 12.99, "adiabatic electron affinity": 3.59}}], "thresholds": [{"bond dissociation energy at 0 K": "TaCl4(O2CH) → TaCl3(O2CH) + Cl", "eV": {"ωB97M-V": 3.75, "PBE0-D3(BJ)": 3.82, "r²SCAN-D4": 4.01, "B2GP-PLYP-D3(BJ)": 3.97}, "agreement": "They agree on its sign, and span 0.26 eV (7% of ωB97M-V's).", "of_which_eV": {"zero-point": -0.06, "spin–orbit": -0.08}}, {"dissociative ionisation": "e⁻ + TaCl4(O2CH) → TaCl3(O2CH)⁺ + Cl + 2 e⁻", "eV": {"ωB97M-V": 10.88, "PBE0-D3(BJ)": 10.83, "r²SCAN-D4": 10.9, "B2GP-PLYP-D3(BJ)": 10.86}, "agreement": "They agree on its sign, and span 0.07 eV (1% of ωB97M-V's).", "of_which_eV": {"zero-point": -0.04, "spin–orbit": -0.06}, "dissociation_energy_of_TaCl4(O2CH)⁺_into_these_in_ωB97M-V_eV": 0.63}, {"dissociative ionisation": "e⁻ + TaCl4(O2CH) → TaCl3(O2CH) + Cl⁺ + 2 e⁻", "eV": {"ωB97M-V": 16.73, "PBE0-D3(BJ)": 16.8, "r²SCAN-D4": 17.04, "B2GP-PLYP-D3(BJ)": 16.85}, "agreement": "They agree on its sign, and span 0.31 eV (2% of ωB97M-V's).", "of_which_eV": {"zero-point": -0.06, "spin–orbit": -0.05}, "dissociation_energy_of_TaCl4(O2CH)⁺_into_these_in_ωB97M-V_eV": 6.49}, {"dissociative attachment": "e⁻ + TaCl4(O2CH) → TaCl3(O2CH)⁻ + Cl", "eV": {"ωB97M-V": 2.0, "PBE0-D3(BJ)": 2.18, "r²SCAN-D4": 2.4, "B2GP-PLYP-D3(BJ)": 2.36}, "agreement": "They agree on its sign, and span 0.40 eV (20% of ωB97M-V's).", "of_which_eV": {"zero-point": -0.09, "spin–orbit": -0.09}, "dissociation_energy_of_TaCl4(O2CH)⁻_into_these_in_ωB97M-V_eV": 4.63}, {"dissociative attachment": "e⁻ + TaCl4(O2CH) → TaCl3(O2CH) + Cl⁻", "eV": {"ωB97M-V": 0.16, "PBE0-D3(BJ)": 0.3, "r²SCAN-D4": 0.44, "B2GP-PLYP-D3(BJ)": 0.46}, "agreement": "They agree on its sign, and span 0.30 eV (188% of ωB97M-V's).", "of_which_eV": {"zero-point": -0.06, "spin–orbit": -0.04}, "dissociation_energy_of_TaCl4(O2CH)⁻_into_these_in_ωB97M-V_eV": 2.79}, {"ion pair": "e⁻ + TaCl4(O2CH) → TaCl3(O2CH)⁺ + Cl⁻ + e⁻", "eV": {"ωB97M-V": 7.29, "PBE0-D3(BJ)": 7.31, "r²SCAN-D4": 7.33, "B2GP-PLYP-D3(BJ)": 7.36}, "agreement": "They agree on its sign, and span 0.07 eV (1% of ωB97M-V's).", "of_which_eV": {"zero-point": -0.04, "spin–orbit": -0.02}}]}, {"parts": [{"species": "TaCl4", "name": "tantalum tetrachloride", "spins": {"TaCl4": "doublet", "TaCl4⁺": "singlet", "TaCl4⁻": "triplet"}, "in_ωB97M-V_eV": {"adiabatic ionisation energy": 7.26, "adiabatic electron affinity": 1.92}}, {"species": "O2CH", "name": "the neutral radical of the formato ligand", "spins": {"O2CH": "doublet", "O2CH⁺": "singlet", "O2CH⁻": "singlet"}, "in_ωB97M-V_eV": {"adiabatic ionisation energy, to O2CH⁺ (rearranged)": 7.45, "adiabatic electron affinity": 3.5}, "notes": ["O2CH⁺ has 1 stretched or broken C–H bond (1.91 Å) and 1 new O–H contact at a bonding distance (0.99 Å).", "In the search's def2-SVP, the lowest form with the neutral's bonds is a triplet 4.2 eV higher, which may not be a minimum."]}], "thresholds": [{"bond dissociation energy at 0 K": "TaCl4(O2CH) → TaCl4 + O2CH", "eV": {"ωB97M-V": 4.21, "PBE0-D3(BJ)": 4.06, "r²SCAN-D4": 4.08, "B2GP-PLYP-D3(BJ)": 4.52}, "agreement": "They agree on its sign, and span 0.46 eV (11% of ωB97M-V's).", "of_which_eV": {"zero-point": -0.19, "spin–orbit": -0.04}}, {"dissociative ionisation": "e⁻ + TaCl4(O2CH) → TaCl4⁺ + O2CH + 2 e⁻", "eV": {"ωB97M-V": 11.47, "PBE0-D3(BJ)": 11.19, "r²SCAN-D4": 11.11, "B2GP-PLYP-D3(BJ)": 11.55}, "agreement": "They agree on its sign, and span 0.44 eV (4% of ωB97M-V's).", "of_which_eV": {"zero-point": -0.17, "spin–orbit": -0.02}, "dissociation_energy_of_TaCl4(O2CH)⁺_into_these_in_ωB97M-V_eV": 1.22}, {"dissociative ionisation": "e⁻ + TaCl4(O2CH) → TaCl4 + O2CH⁺ (rearranged) + 2 e⁻", "eV": {"ωB97M-V": 11.66, "PBE0-D3(BJ)": 11.71, "r²SCAN-D4": 11.89, "B2GP-PLYP-D3(BJ)": 11.87}, "agreement": "They agree on its sign, and span 0.23 eV (2% of ωB97M-V's).", "of_which_eV": {"zero-point": -0.09, "spin–orbit": -0.04}, "dissociation_energy_of_TaCl4(O2CH)⁺_into_these_in_ωB97M-V_eV": 1.41}, {"dissociative attachment": "e⁻ + TaCl4(O2CH) → TaCl4⁻ + O2CH", "eV": {"ωB97M-V": 2.29, "PBE0-D3(BJ)": 2.27, "r²SCAN-D4": 2.38, "B2GP-PLYP-D3(BJ)": 2.78}, "agreement": "They agree on its sign, and span 0.51 eV (22% of ωB97M-V's).", "of_which_eV": {"zero-point": -0.22, "spin–orbit": -0.06}, "dissociation_energy_of_TaCl4(O2CH)⁻_into_these_in_ωB97M-V_eV": 4.92}, {"dissociative attachment": "e⁻ + TaCl4(O2CH) → TaCl4 + O2CH⁻", "eV": {"ωB97M-V": 0.72, "PBE0-D3(BJ)": 0.72, "r²SCAN-D4": 0.88, "B2GP-PLYP-D3(BJ)": 0.91}, "agreement": "They agree on its sign, and span 0.19 eV (26% of ωB97M-V's).", "of_which_eV": {"zero-point": -0.13, "spin–orbit": -0.04}, "dissociation_energy_of_TaCl4(O2CH)⁻_into_these_in_ωB97M-V_eV": 3.35}, {"ion pair": "e⁻ + TaCl4(O2CH) → TaCl4⁺ + O2CH⁻ + e⁻", "eV": {"ωB97M-V": 7.97, "PBE0-D3(BJ)": 7.86, "r²SCAN-D4": 7.9, "B2GP-PLYP-D3(BJ)": 7.93}, "agreement": "They agree on its sign, and span 0.11 eV (1% of ωB97M-V's).", "of_which_eV": {"zero-point": -0.11, "spin–orbit": -0.02}}]}], "notes": ["In ωB97M-V the lowest dissociative ionisation here is e⁻ + TaCl4(O2CH) → TaCl3(O2CH)⁺ + Cl + 2 e⁻, at 10.88 eV. It's the lowest in the other methods too.", "In ωB97M-V the lowest dissociative attachment here is e⁻ + TaCl4(O2CH) → TaCl3(O2CH) + Cl⁻, at 0.16 eV. It's the lowest in the other methods too."]}, "structures": [{"species": "TaCl4(O2CH)", "spin": "singlet", "in_ωB97X-D3(BJ)": {"parts": [{"part": "Ta", "count": 1, "Hirshfeld_charge_e": 0.65}, {"part": "Cl", "count": 2, "distances_Å": {"Ta–Cl": 2.265}, "Hirshfeld_charge_e": -0.1}, {"part": "Cl", "count": 2, "distances_Å": {"Ta–Cl": 2.313}, "Hirshfeld_charge_e": -0.15}, {"part": "O2CH", "count": 1, "distances_Å": {"Ta–O": [2.169, 2.172]}, "Hirshfeld_charge_e": -0.15}], "angles_degrees": {"Cl–Ta–Cl": [93, 94, 108, 169], "Cl–Ta–O": [85, 96, 97, 155, 156], "O–Ta–O": [60]}, "zero_point_energy_eV": 0.815, "atoms_Å": "Ta 0.000 0.000 0.000; Cl 1.598 -1.601 -0.106; Cl -1.634 -1.383 -0.875; Cl -0.885 -0.040 2.084; Cl 1.521 1.661 0.527; O -1.242 1.625 -0.730; C -0.690 1.576 -1.865; O 0.217 0.714 -2.036; H -0.986 2.255 -2.669"}}, {"species": "TaCl4(O2CH)⁺", "spin": "doublet", "⟨S²⟩_in_ωB97M-V": 0.76, "starts_relaxed": {"by the learned potential": 22, "by DFT": 3}, "in_ωB97X-D3(BJ)": {"parts": [{"part": "Ta", "count": 1, "Hirshfeld_charge_e": 0.71, "Hirshfeld_spin": 0.0}, {"part": "Cl", "count": 1, "distances_Å": {"Ta–Cl": 2.358}, "Hirshfeld_charge_e": 0.11, "Hirshfeld_spin": 0.44}, {"part": "Cl", "count": 2, "distances_Å": {"Ta–Cl": 2.216}, "Hirshfeld_charge_e": 0.03, "Hirshfeld_spin": 0.0}, {"part": "Cl", "count": 1, "distances_Å": {"Ta–Cl": 2.463}, "Hirshfeld_charge_e": 0.1, "Hirshfeld_spin": 0.56}, {"part": "O2CH", "count": 1, "distances_Å": {"Ta–O": [2.044, 2.172]}, "Hirshfeld_charge_e": 0.02, "Hirshfeld_spin": 0.0}], "angles_degrees": {"Cl–Ta–Cl": [64, 94, 95, 101, 109, 157], "Cl–Ta–O": [83, 90, 93, 106, 147, 154], "O–Ta–O": [61]}, "zero_point_energy_eV": 0.809, "atoms_Å": "Ta 0.000 0.000 0.000; Cl -1.048 1.399 1.583; Cl 2.193 0.131 0.287; Cl -0.297 1.397 -1.701; Cl -0.400 -0.991 2.219; O -1.847 -1.024 -0.509; C -1.174 -1.986 -0.947; O 0.107 -1.868 -0.825; H -1.615 -2.874 -1.407"}}, {"species": "TaCl4(O2CH)⁻", "spin": "doublet", "⟨S²⟩_in_ωB97M-V": 0.75, "starts_relaxed": {"by the learned potential": 22, "by DFT": 2}, "in_ωB97X-D3(BJ)": {"parts": [{"part": "Ta", "count": 1, "Hirshfeld_charge_e": 0.45, "Hirshfeld_spin": 0.77}, {"part": "Cl", "count": 2, "distances_Å": {"Ta–Cl": 2.411}, "Hirshfeld_charge_e": -0.34, "Hirshfeld_spin": 0.06}, {"part": "Cl", "count": 2, "distances_Å": {"Ta–Cl": 2.336}, "Hirshfeld_charge_e": -0.25, "Hirshfeld_spin": 0.02}, {"part": "O2CH", "count": 1, "distances_Å": {"Ta–O": [2.192, 2.192]}, "Hirshfeld_charge_e": -0.29, "Hirshfeld_spin": 0.06}], "angles_degrees": {"Cl–Ta–Cl": [92, 115, 174], "Cl–Ta–O": [87, 93, 152], "O–Ta–O": [59]}, "zero_point_energy_eV": 0.786, "atoms_Å": "Ta 0.000 0.000 0.000; Cl 1.957 0.918 -1.068; Cl -2.095 -0.805 0.880; Cl 0.863 -2.167 -0.127; Cl 0.479 1.122 1.992; O -0.909 -0.124 -1.991; C -1.355 1.049 -1.882; O -1.118 1.695 -0.826; H -1.938 1.502 -2.693"}}], "notes_on_the_results": {"doubts": ["The methods disagree on the form of TaCl4(O2CH)⁺: another is lower in r²SCAN-D4, by up to 0.16 eV.", "The singlet of TaCl3(O2CH)⁻ lies too close to its triplet to be sure of its spin.", "The singlet of TaCl4⁻ lies too close to its triplet to be sure of its spin."]}, "run_times": ["ωB97X-D3(BJ) relaxations of a neutral species, with its vibrations, and its single points in four functionals and with spin–orbit coupling, and its ions at that structure, its Hartree–Fock orbitals and its dipole in small fields, in PySCF, 3 runs (5 to 9 atoms): 790 to 1,793 s each on 8 vCPUs (AMD EPYC).", "search over the ions' shapes, conformers and spins, with the learned potential OrbMol-v2, 4 runs (4 to 9 atoms): 27 to 67 s each on 4 vCPUs (AMD EPYC, Intel Xeon).", "ωB97X-D3(BJ) relaxations of a cation, with its vibrations, and its single points in four functionals and with spin–orbit coupling, in PySCF, 4 runs (5 to 9 atoms): 286 to 2,590 s each on 8 vCPUs (AMD EPYC).", "ωB97X-D3(BJ) relaxations of an anion, with its vibrations, and its single points in four functionals and with spin–orbit coupling, in PySCF, 3 runs (5 to 9 atoms): 1,325 to 2,689 s each on 8 vCPUs (AMD EPYC, Intel Xeon).", "search over shapes, conformers and spins, with the learned potential OrbMol-v2 (8 atoms): 27 s on 4 vCPUs (Intel Xeon).", "ωB97X-D3(BJ) relaxations of a neutral species, with its vibrations, and its single points in four functionals and with spin–orbit coupling, and its ions at that structure, its Hartree–Fock orbitals and its dipole in small fields, in PySCF, 2 runs (1 to 4 atoms): 20 to 156 s each on 4 vCPUs (AMD EPYC).", "ωB97X-D3(BJ) relaxations of a cation, with its vibrations, and its single points in four functionals and with spin–orbit coupling, in PySCF, 2 runs (1 to 4 atoms): 14 to 100 s each on 4 vCPUs (AMD EPYC).", "ωB97X-D3(BJ) relaxations of an anion, with its vibrations, and its single points in four functionals and with spin–orbit coupling, in PySCF, 2 runs (1 to 4 atoms): 13 to 104 s each on 4 vCPUs (AMD EPYC)."]}